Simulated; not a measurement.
{"formula": "Ba2LaCu2NbO8", "space_group": "I4/mcm", "property": "a calculation that gave no result", "of": {"calculation": "magnetocrystalline anisotropy", "settings": {"functional": "r2SCAN", "self-consistent": false}}, "method": {"name": "magnetocrystalline anisotropy, for the crystal as relaxed in r²SCAN+U (U = 3 eV on Cu)", "program": "dft"}, "notes": ["The remaining notes are on the crystal's structure and ground state.", "In our tests on ten oxides and oxychlorides of divalent Cu, the gap in r²SCAN with a U missed measured ones by 0.4 eV on average, and was from 1.0 too narrow to 0.4 too wide.", "r²SCAN+U can choose the wrong magnetic order, or give one to a crystal that really has none."], "structure": {"cell": {"a": 5.61, "c": 24.182}, "sites": [["Ba", "8g", 0, 0.5, 0.0973], ["La", "4b", 0, 0.5, 0.25], ["Cu", "8f", 0, 0, 0.1768], ["Nb", "4c", 0, 0, 0], ["O", "8f", 0, 0, 0.0809], ["O", "8h", 0.2121, 0.7121, 0], ["O", "16l", 0.2493, 0.7493, 0.3149]], "relaxed_in": "r²SCAN+U (U = 3 eV on Cu)", "starting_structure": "a calculated one from the Materials Project"}, "ground_state": {"method": "r²SCAN+U", "program": "dft", "energy_above_hull_meV_per_atom": 0, "magnetic_order": "antiferromagnetic"}, "notes_on_the_results": {"notes": ["The anisotropy is not settled, since the spins' response to spin–orbit coupling could not be solved in second variation. Self-consistent runs, which don't need that response, weren't made."]}, "run_times": {"this_calculation": ["r²SCAN single point with force-theorem magnetic anisotropy, stopped by an error (28 atoms, 25 k-points, spin-polarised): 40 s on 16 vCPUs (AMD EPYC).", "r²SCAN single point (28 atoms, 25 k-points, spin-polarised): 47 s on 4 vCPUs (AMD EPYC).", "r²SCAN single point (28 atoms, 75 k-points, spin-polarised): 32 s on 16 vCPUs (AMD EPYC).", "pymatgen, Ewald sums of magnetic dipoles: 2 s on 4 vCPUs (AMD EPYC).", "Together these used 22 vCPU-minutes."]}}